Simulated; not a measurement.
{"material": "amorphous Ba₀.₆Si₀.₄O₁.₄ on GaAs", "family": "amorphous insulators on silicon, germanium and other cubic channels", "design": {"channel": "GaAs", "host": "Ba", "guest": "Si", "share": 0.4, "nitrogen": 0}, "what": "one periodic stack of amorphous Ba₀.₆Si₀.₄O₁.₄ and GaAs(001), with two interfaces", "formula": "Ba32Ga48As40O86Si21", "method": "A stack is periodic, with two abrupt interfaces on GaAs(001), and has no native oxide, interlayer, hydrogen or fixed charge. Both of the channel's faces end in Ga. The insulator has just enough extra anions to take the electrons of the faces' cut bonds. The insulator was melted and quenched between the faces by the learned potential PET-MAD, with every mass set to 25 u, under restraints that keep the channel whole, its back bonds free of anions, the anions apart and the film unpolarised. Then r²SCAN relaxed it for up to about eight steps at one k-point, with the channel's inner planes held, and lined up the two sides by the potentials at their atoms. The insulator's edges are medians over 6 cells of the glass alone, which PET-MAD quenched and r²SCAN relaxed. They are from PBE0 with 1/ε∞ of exact exchange, in one snapshot of PET-MAD's zero-point and 300 K vibrations. The channel's edges are HSE06's at r²SCAN's lattice, with the valence edge raised as spin–orbit coupling raises r²SCAN's. The code is our DFT code, but for the channel's lattice and spin–orbit shift and the glass's ε∞, which are VASP's.", "check_against_measurements": {"summary": "This method failed its check, against internal photoemission from one group on 12 channels and photoemission from seven groups on silicon. Between channels, a change in the insulator's conduction edge over the channel's valence edge was 0.68 eV off (root mean square), where 0.5 was allowed and predicting no change gives 0.70. A change of insulator was 0.69 eV off for electrons, against 0.64, and 0.87 for holes, against 0.92. Without silica, both were about twice as far off as predicting no change. Against internal photoemission, the conduction edges of insulators other than silica lay 0.5 eV too low on silicon, on average, and 0.5 eV too high on germanium. Barriers for holes were 0.7 eV too high on average, and Al₂O₃'s and HfO₂'s on silicon 0.9 to 2.3 eV too high. Nine of the alloy channels weren't compared, SiGe among them. The channel's gap, which the barrier for electrons subtracts, is unchecked, as are the density, the permittivity and the bonds.", "properties": {}}, "caveats": ["The potential feels no long-range field, and it sets where the ions near the interface end up, and so the interface's dipole. Melting eight pairs again in r²SCAN moved their mean barriers by up to 0.7 eV, and the standard errors leave that out.", "A stack has a gap if r²SCAN gives it over 0.3 eV at its one k-point. The others are averaged in, and the mean is unsound if they are the majority.", "By our own rule, a cell is partly crystallised if its cations' strongest Bragg peak is over half a perfect crystal's. Glassy ones have 0.15 to 0.4 of it, and some lie between.", "The hybrid's gaps of these glasses can miss those of real films by about 2 eV either way. Silica's is 9.9 eV against a measured 8.9 (Afanas'ev and Stesmans, 2000)."], "this_stack": {"electron_barrier_ev": 2.439, "hole_barrier_ev": 2.607, "r2scan_gap_at_one_k_point_ev": 1.566}, "mean_of_all_stacks": {"electron_barrier_ev": 2.53, "hole_barrier_ev": 2.516, "percent_with_a_gap": 90.0}, "partly_crystallised": false, "strongest_bragg_peak_of_the_cations": 0.162, "mean_atom_of_the_channel_faces": {"bonds_to_insulator_anions": 1.938, "bonds_to_insulator_cations": 0.0, "bonds_along_the_face": 0.0, "share_with_under_four_bonds": 0.125}, "largest_force_left_ev_angstrom": 0.191, "quench_ps": 13.8, "structure_from_learned_potential": {"lattice_angstrom": [[11.336, 0.0, 0.0], [0.0, 11.336, 0.0], [0.0, 0.0, 35.98]], "sites_fractional": [["Ga", 0.9701, 0.985, 0.3922], ["Ga", 0.2296, 0.2275, 0.3838], ["Ga", 0.011, 0.5247, 0.3911], ["Ga", 0.235, 0.7266, 0.393], ["Ga", 0.4517, 0.9343, 0.4044], ["Ga", 0.802, 0.3118, 0.4008], ["Ga", 0.5595, 0.5558, 0.4008], ["Ga", 0.7602, 0.7624, 0.3906], ["As", 0.1235, 0.3802, 0.3531], ["As", 0.3837, 0.1105, 0.3577], ["As", 0.1216, 0.8746, 0.3563], ["As", 0.3855, 0.6197, 0.3582], ["As", 0.638, 0.3904, 0.3599], ["As", 0.8691, 0.1388, 0.3576], ["As", 0.6129, 0.8788, 0.3573], ["As", 0.8803, 0.6348, 0.3512], ["Ga", 0.9978, 0.248, 0.3147], ["Ga", 0.2489, 0.9983, 0.3156], ["Ga", 0.0047, 0.7561, 0.3136], ["Ga", 0.2592, 0.5014, 0.3156], ["Ga", 0.5066, 0.2547, 0.3177], ["Ga", 0.7449, 0.0056, 0.3174], ["Ga", 0.499, 0.7495, 0.316], ["Ga", 0.7523, 0.5035, 0.315], ["As", 0.125, 0.125, 0.2757], ["As", 0.375, 0.375, 0.2757], ["As", 0.125, 0.625, 0.2757], ["As", 0.375, 0.875, 0.2757], ["As", 0.625, 0.125, 0.2757], ["As", 0.875, 0.375, 0.2757], ["As", 0.625, 0.625, 0.2757], ["As", 0.875, 0.875, 0.2757], ["Ga", 0.0, 0.0, 0.2363], ["Ga", 0.25, 0.25, 0.2363], ["Ga", 0.0, 0.5, 0.2363], ["Ga", 0.25, 0.75, 0.2363], ["Ga", 0.5, 0.0, 0.2363], ["Ga", 0.75, 0.25, 0.2363], ["Ga", 0.5, 0.5, 0.2363], ["Ga", 0.75, 0.75, 0.2363], ["As", 0.125, 0.375, 0.1969], ["As", 0.375, 0.125, 0.1969], ["As", 0.125, 0.875, 0.1969], ["As", 0.375, 0.625, 0.1969], ["As", 0.625, 0.375, 0.1969], ["As", 0.875, 0.125, 0.1969], ["As", 0.625, 0.875, 0.1969], ["As", 0.875, 0.625, 0.1969], ["Ga", 0.0, 0.25, 0.1575], ["Ga", 0.25, 0.0, 0.1575], ["Ga", 0.0, 0.75, 0.1575], ["Ga", 0.25, 0.5, 0.1575], ["Ga", 0.5, 0.25, 0.1575], ["Ga", 0.75, 0.0, 0.1575], ["Ga", 0.5, 0.75, 0.1575], ["Ga", 0.75, 0.5, 0.1575], ["As", 0.125, 0.125, 0.1182], ["As", 0.375, 0.375, 0.1182], ["As", 0.125, 0.625, 0.1182], ["As", 0.375, 0.875, 0.1182], ["As", 0.625, 0.125, 0.1182], ["As", 0.875, 0.375, 0.1182], ["As", 0.625, 0.625, 0.1182], ["As", 0.875, 0.875, 0.1182], ["Ga", 0.0037, 0.9923, 0.0805], ["Ga", 0.2533, 0.2528, 0.0766], ["Ga", 0.0021, 0.4938, 0.0772], ["Ga", 0.248, 0.7516, 0.0794], ["Ga", 0.4989, 0.0029, 0.0794], ["Ga", 0.7508, 0.2515, 0.0794], ["Ga", 0.4921, 0.5079, 0.0788], ["Ga", 0.7493, 0.7524, 0.0772], ["As", 0.1262, 0.3678, 0.0337], ["As", 0.385, 0.1283, 0.0376], ["As", 0.1242, 0.8722, 0.0392], ["As", 0.3731, 0.6394, 0.0381], ["As", 0.6202, 0.3803, 0.0416], ["As", 0.8887, 0.125, 0.043], ["As", 0.6204, 0.8871, 0.0374], ["As", 0.8785, 0.6237, 0.0391], ["Ga", 0.0346, 0.1961, 0.997], ["Ga", 0.2491, 0.0031, 0.0016], ["Ga", 0.025, 0.7247, 0.9997], ["Ga", 0.2361, 0.5247, 0.0], ["Ga", 0.5304, 0.2431, 0.9988], ["Ga", 0.7518, 0.0253, 0.0035], ["Ga", 0.4566, 0.8049, 0.9994], ["Ga", 0.7443, 0.501, 0.0034], ["O", 0.3493, 0.9039, 0.977], ["Si", 0.9828, 0.0822, 0.7338], ["O", 0.2551, 0.9691, 0.6367], ["O", 0.5184, 0.7674, 0.9534], ["O", 0.168, 0.4966, 0.8823], ["O", 0.3355, 0.8271, 0.4204], ["O", 0.5919, 0.945, 0.7537], ["Ba", 0.1397, 0.4648, 0.4786], ["O", 0.9413, 0.6818, 0.8697], ["O", 0.3653, 0.7899, 0.8382], ["Si", 0.84, 0.8396, 0.9365], ["Ba", 0.9296, 0.6161, 0.7832], ["Ba", 0.3042, 0.2195, 0.5324], ["O", 0.6384, 0.2843, 0.7899], ["O", 0.7625, 0.6535, 0.6455], ["O", 0.9161, 0.4227, 0.4193], ["Ba", 0.3258, 0.1483, 0.6839], ["Si", 0.982, 0.6314, 0.5313], ["O", 0.9274, 0.1965, 0.9567], ["O", 0.5767, 0.3533, 0.7219], ["Si", 0.617, 0.6839, 0.6401], ["Ba", 0.3533, 0.8569, 0.493], ["Ba", 0.559, 0.0514, 0.5927], ["Ba", 0.5872, 0.3268, 0.6485], ["O", 0.4866, 0.1547, 0.7534], ["O", 0.345, 0.0098, 0.5671], ["O", 0.5551, 0.6177, 0.9021], ["Ba", 0.7353, 0.0399, 0.4573], ["O", 0.4531, 0.2681, 0.9542], ["Ba", 0.0364, 0.8407, 0.6168], ["O", 0.0387, 0.2014, 0.7158], ["O", 0.3937, 0.001, 0.8751], ["O", 0.4247, 0.9981, 0.8044], ["O", 0.2189, 0.1961, 0.4327], ["O", 0.0177, 0.0624, 0.4361], ["O", 0.9614, 0.6778, 0.574], ["Si", 0.4602, 0.4961, 0.4874], ["Ba", 0.1806, 0.906, 0.7921], ["Si", 0.2153, 0.3232, 0.6145], ["O", 0.972, 0.4875, 0.5282], ["Ba", 0.0649, 0.0857, 0.8999], ["Si", 0.1275, 0.1206, 0.4607], ["Ba", 0.3553, 0.8135, 0.6851], ["O", 0.5211, 0.4864, 0.446], ["O", 0.2712, 0.1837, 0.6089], ["Si", 0.5273, 0.2939, 0.7592], ["Si", 0.4404, 0.9116, 0.8427], ["Ba", 0.4467, 0.2172, 0.8422], ["O", 0.0274, 0.968, 0.7066], ["Ba", 0.3343, 0.6819, 0.9054], ["Ba", 0.8466, 0.3501, 0.7133], ["O", 0.8965, 0.1975, 0.8601], ["Ba", 0.9024, 0.4566, 0.6025], ["O", 0.5799, 0.8892, 0.8501], ["O", 0.8485, 0.9724, 0.5107], ["O", 0.6738, 0.6565, 0.4185], ["O", 0.6629, 0.1464, 0.8635], ["O", 0.786, 0.9492, 0.9597], ["Ba", 0.0541, 0.2886, 0.7987], ["Si", 0.6154, 0.6727, 0.9383], ["Ba", 0.681, 0.6901, 0.8475], ["O", 0.0726, 0.3109, 0.6126], ["O", 0.6626, 0.5856, 0.9696], ["O", 0.8226, 0.3891, 0.9753], ["O", 0.543, 0.3119, 0.5773], ["O", 0.6647, 0.5238, 0.7981], ["Si", 0.855, 0.6422, 0.6813], ["O", 0.1056, 0.6765, 0.5127], ["Ba", 0.7733, 0.8181, 0.5598], ["O", 0.8348, 0.9762, 0.6086], ["O", 0.5926, 0.7388, 0.5993], ["O", 0.0749, 0.8855, 0.8563], ["Si", 0.2438, 0.041, 0.598], ["O", 0.5828, 0.7708, 0.6745], ["Ba", 0.9596, 0.1391, 0.6434], ["O", 0.1389, 0.0912, 0.9759], ["O", 0.7967, 0.5953, 0.7194], ["Si", 0.3559, 0.3601, 0.9393], ["Ba", 0.9757, 0.5393, 0.9204], ["Ba", 0.4905, 0.2393, 0.4445], ["O", 0.9029, 0.7809, 0.6884], ["O", 0.8513, 0.3863, 0.7874], ["O", 0.5458, 0.5596, 0.6451], ["O", 0.4247, 0.6225, 0.5036], ["O", 0.9391, 0.7621, 0.9571], ["O", 0.3762, 0.3894, 0.8938], ["Ba", 0.5662, 0.5897, 0.7281], ["Si", 0.6048, 0.3072, 0.5365], ["O", 0.6903, 0.1762, 0.9787], ["Si", 0.7219, 0.3959, 0.8055], ["O", 0.1959, 0.0129, 0.481], ["O", 0.2675, 0.3971, 0.5797], ["O", 0.1247, 0.62, 0.416], ["O", 0.7313, 0.3686, 0.8506], ["Ba", 0.782, 0.4764, 0.4815], ["O", 0.4204, 0.3585, 0.7805], ["O", 0.8049, 0.2968, 0.6468], ["O", 0.2185, 0.3116, 0.9295], ["O", 0.343, 0.4805, 0.9626], ["O", 0.5308, 0.1001, 0.6558], ["O", 0.8598, 0.8765, 0.4137], ["O", 0.9582, 0.5529, 0.669], ["O", 0.8712, 0.6845, 0.5066], ["O", 0.3468, 0.6347, 0.7321], ["O", 0.1254, 0.6184, 0.9758], ["Ba", 0.6968, 0.9686, 0.6869], ["O", 0.0863, 0.2173, 0.4914], ["O", 0.2048, 0.271, 0.8556], ["O", 0.7293, 0.7548, 0.9234], ["O", 0.8913, 0.8964, 0.8982], ["O", 0.8584, 0.8398, 0.8256], ["O", 0.1096, 0.0357, 0.5823], ["O", 0.747, 0.3059, 0.537], ["O", 0.7245, 0.2626, 0.4418], ["Ba", 0.4409, 0.5397, 0.5781], ["Si", 0.0312, 0.821, 0.7082], ["Ba", 0.7625, 0.0287, 0.8021], ["O", 0.5429, 0.2005, 0.5129], ["Ba", 0.1708, 0.5263, 0.6997], ["Ba", 0.9328, 0.1443, 0.5428], ["Si", 0.7987, 0.2606, 0.9574], ["O", 0.1308, 0.7703, 0.6807], ["O", 0.2659, 0.3617, 0.6549], ["Ba", 0.0034, 0.8452, 0.4745], ["Si", 0.4689, 0.0099, 0.7601], ["O", 0.566, 0.4397, 0.516], ["O", 0.5035, 0.998, 0.4473], ["Si", 0.948, 0.8225, 0.8604], ["Si", 0.7663, 0.2421, 0.8712], ["O", 0.3556, 0.9727, 0.7357], ["O", 0.0252, 0.0645, 0.7765], ["O", 0.7551, 0.2785, 0.9154], ["O", 0.3557, 0.3979, 0.4872], ["Ba", 0.3057, 0.5541, 0.7937], ["O", 0.1111, 0.4889, 0.7699], ["Ba", 0.5805, 0.9996, 0.9152], ["O", 0.8396, 0.0894, 0.7309], ["O", 0.0469, 0.7763, 0.75], ["Si", 0.228, 0.3697, 0.886]]}, "structure_after_r2scan": {"lattice_angstrom": [[11.336, 0.0, 0.0], [0.0, 11.336, 0.0], [0.0, 0.0, 35.98]], "sites_fractional": [["Ga", 0.9624, 0.9823, 0.3928], ["Ga", 0.2303, 0.22, 0.3817], ["Ga", 0.0134, 0.5232, 0.3922], ["Ga", 0.2338, 0.7254, 0.3931], ["Ga", 0.4518, 0.924, 0.4062], ["Ga", 0.8062, 0.3078, 0.3994], ["Ga", 0.5621, 0.5507, 0.4011], ["Ga", 0.7571, 0.7614, 0.3897], ["As", 0.1247, 0.3787, 0.3535], ["As", 0.3877, 0.1097, 0.3557], ["As", 0.1207, 0.8764, 0.3572], ["As", 0.3847, 0.6166, 0.3585], ["As", 0.6396, 0.3889, 0.3592], ["As", 0.87, 0.1373, 0.3566], ["As", 0.6092, 0.876, 0.3567], ["As", 0.8822, 0.634, 0.3516], ["Ga", 0.9986, 0.248, 0.3147], ["Ga", 0.2488, 0.9982, 0.3158], ["Ga", 0.0056, 0.7566, 0.3141], ["Ga", 0.2587, 0.5005, 0.3158], ["Ga", 0.5059, 0.2548, 0.3174], ["Ga", 0.7431, 0.0047, 0.3176], ["Ga", 0.4967, 0.7467, 0.316], ["Ga", 0.7538, 0.5045, 0.3151], ["As", 0.125, 0.125, 0.2757], ["As", 0.375, 0.375, 0.2757], ["As", 0.125, 0.625, 0.2757], ["As", 0.375, 0.875, 0.2757], ["As", 0.625, 0.125, 0.2757], ["As", 0.875, 0.375, 0.2757], ["As", 0.625, 0.625, 0.2757], ["As", 0.875, 0.875, 0.2757], ["Ga", 0.0, 0.0, 0.2363], ["Ga", 0.25, 0.25, 0.2363], ["Ga", 0.0, 0.5, 0.2363], ["Ga", 0.25, 0.75, 0.2363], ["Ga", 0.5, 0.0, 0.2363], ["Ga", 0.75, 0.25, 0.2363], ["Ga", 0.5, 0.5, 0.2363], ["Ga", 0.75, 0.75, 0.2363], ["As", 0.125, 0.375, 0.1969], ["As", 0.375, 0.125, 0.1969], ["As", 0.125, 0.875, 0.1969], ["As", 0.375, 0.625, 0.1969], ["As", 0.625, 0.375, 0.1969], ["As", 0.875, 0.125, 0.1969], ["As", 0.625, 0.875, 0.1969], ["As", 0.875, 0.625, 0.1969], ["Ga", 0.0, 0.25, 0.1575], ["Ga", 0.25, 0.0, 0.1575], ["Ga", 0.0, 0.75, 0.1575], ["Ga", 0.25, 0.5, 0.1575], ["Ga", 0.5, 0.25, 0.1575], ["Ga", 0.75, 0.0, 0.1575], ["Ga", 0.5, 0.75, 0.1575], ["Ga", 0.75, 0.5, 0.1575], ["As", 0.125, 0.125, 0.1182], ["As", 0.375, 0.375, 0.1182], ["As", 0.125, 0.625, 0.1182], ["As", 0.375, 0.875, 0.1182], ["As", 0.625, 0.125, 0.1182], ["As", 0.875, 0.375, 0.1182], ["As", 0.625, 0.625, 0.1182], ["As", 0.875, 0.875, 0.1182], ["Ga", 0.002, 0.9938, 0.0805], ["Ga", 0.252, 0.2524, 0.0764], ["Ga", 0.0013, 0.494, 0.0763], ["Ga", 0.2498, 0.7493, 0.0791], ["Ga", 0.4979, 0.004, 0.0795], ["Ga", 0.7512, 0.2501, 0.0795], ["Ga", 0.4943, 0.5063, 0.0783], ["Ga", 0.7495, 0.7502, 0.0765], ["As", 0.1262, 0.3678, 0.0327], ["As", 0.3803, 0.1247, 0.0368], ["As", 0.1208, 0.8694, 0.0404], ["As", 0.3768, 0.6386, 0.0371], ["As", 0.6201, 0.3745, 0.0413], ["As", 0.8855, 0.1242, 0.0422], ["As", 0.619, 0.8873, 0.0376], ["As", 0.8737, 0.6186, 0.0364], ["Ga", 0.0293, 0.1977, 0.9963], ["Ga", 0.2408, 0.9988, 0.0015], ["Ga", 0.0251, 0.724, 0.9997], ["Ga", 0.2387, 0.5257, 0.999], ["Ga", 0.5235, 0.2412, 0.9985], ["Ga", 0.7485, 0.0231, 0.0027], ["Ga", 0.4546, 0.8099, 0.9993], ["Ga", 0.7335, 0.4963, 0.0002], ["O", 0.333, 0.8911, 0.9766], ["Si", 0.005, 0.0645, 0.7304], ["O", 0.2619, 0.9492, 0.6336], ["O", 0.5271, 0.7886, 0.9537], ["O", 0.1403, 0.4451, 0.871], ["O", 0.3355, 0.8192, 0.4219], ["O", 0.5888, 0.9602, 0.7516], ["Ba", 0.1645, 0.4481, 0.4896], ["O", 0.9372, 0.6678, 0.8719], ["O", 0.3708, 0.7659, 0.8341], ["Si", 0.8434, 0.8317, 0.9372], ["Ba", 0.9263, 0.5983, 0.7801], ["Ba", 0.3294, 0.1706, 0.5231], ["O", 0.6311, 0.2853, 0.7844], ["O", 0.7765, 0.6538, 0.6456], ["O", 0.9138, 0.4212, 0.4179], ["Ba", 0.3168, 0.1358, 0.6801], ["Si", 0.9852, 0.6219, 0.532], ["O", 0.9206, 0.2056, 0.9563], ["O", 0.531, 0.3307, 0.7176], ["Si", 0.6269, 0.6674, 0.64], ["Ba", 0.3153, 0.8136, 0.497], ["Ba", 0.534, 0.992, 0.5962], ["Ba", 0.6011, 0.2918, 0.6476], ["O", 0.4565, 0.1551, 0.7628], ["O", 0.3283, 0.9645, 0.5615], ["O", 0.5477, 0.6269, 0.905], ["Ba", 0.7294, 0.0439, 0.4658], ["O", 0.4443, 0.2755, 0.9553], ["Ba", 0.0373, 0.8128, 0.6225], ["O", 0.0733, 0.171, 0.7088], ["O", 0.4113, 0.951, 0.8778], ["O", 0.4221, 0.9797, 0.8056], ["O", 0.216, 0.1624, 0.4277], ["O", 0.0052, 0.055, 0.4375], ["O", 0.9686, 0.6621, 0.5753], ["Si", 0.4637, 0.4648, 0.4866], ["Ba", 0.1786, 0.9047, 0.7964], ["Si", 0.2107, 0.2941, 0.6007], ["O", 0.9768, 0.478, 0.5285], ["Ba", 0.0558, 0.0741, 0.9024], ["Si", 0.1247, 0.1048, 0.4587], ["Ba", 0.3644, 0.8054, 0.6881], ["O", 0.5356, 0.4818, 0.4474], ["O", 0.2681, 0.1544, 0.5989], ["Si", 0.5064, 0.2915, 0.7595], ["Si", 0.452, 0.8826, 0.8398], ["Ba", 0.4491, 0.2023, 0.8405], ["O", 0.0534, 0.939, 0.7102], ["Ba", 0.3365, 0.7363, 0.9085], ["Ba", 0.8909, 0.3379, 0.712], ["O", 0.904, 0.1903, 0.8595], ["Ba", 0.9003, 0.4414, 0.601], ["O", 0.5932, 0.8628, 0.8428], ["O", 0.8537, 0.9644, 0.5156], ["O", 0.6723, 0.6554, 0.4174], ["O", 0.6736, 0.1271, 0.8526], ["O", 0.7905, 0.9442, 0.9596], ["Ba", 0.0583, 0.2809, 0.8035], ["Si", 0.6092, 0.6758, 0.9417], ["Ba", 0.6907, 0.6632, 0.8515], ["O", 0.068, 0.2809, 0.6011], ["O", 0.6287, 0.5909, 0.9766], ["O", 0.7919, 0.3945, 0.9638], ["O", 0.546, 0.274, 0.5748], ["O", 0.6839, 0.5169, 0.7966], ["Si", 0.8655, 0.6234, 0.6811], ["O", 0.1083, 0.6716, 0.5133], ["Ba", 0.7868, 0.8117, 0.5646], ["O", 0.8347, 0.9432, 0.6216], ["O", 0.5977, 0.7439, 0.6028], ["O", 0.0773, 0.8678, 0.862], ["Si", 0.2353, 0.0098, 0.5935], ["O", 0.584, 0.7367, 0.6773], ["Ba", 0.9617, 0.1159, 0.6419], ["O", 0.1303, 0.0882, 0.9761], ["O", 0.8014, 0.5641, 0.7164], ["Si", 0.3462, 0.3617, 0.9376], ["Ba", 0.9922, 0.5244, 0.9211], ["Ba", 0.5046, 0.2312, 0.4354], ["O", 0.9192, 0.7541, 0.6958], ["O", 0.8529, 0.3596, 0.7849], ["O", 0.5735, 0.534, 0.6383], ["O", 0.4001, 0.5766, 0.5054], ["O", 0.957, 0.771, 0.9552], ["O", 0.3645, 0.3724, 0.8912], ["Ba", 0.5688, 0.5604, 0.727], ["Si", 0.6149, 0.2806, 0.5351], ["O", 0.6857, 0.1743, 0.9787], ["Si", 0.7245, 0.3821, 0.8025], ["O", 0.1855, 0.9939, 0.48], ["O", 0.2583, 0.357, 0.5627], ["O", 0.1238, 0.6223, 0.4161], ["O", 0.7302, 0.3529, 0.848], ["Ba", 0.7854, 0.4645, 0.4817], ["O", 0.4159, 0.369, 0.7841], ["O", 0.8184, 0.284, 0.6483], ["O", 0.2084, 0.3073, 0.9301], ["O", 0.3304, 0.4874, 0.9576], ["O", 0.5274, 0.0699, 0.6561], ["O", 0.8527, 0.875, 0.4131], ["O", 0.969, 0.5379, 0.6663], ["O", 0.8715, 0.674, 0.5087], ["O", 0.3526, 0.6155, 0.7286], ["O", 0.1251, 0.6179, 0.9765], ["Ba", 0.7078, 0.9403, 0.6846], ["O", 0.0988, 0.2083, 0.4888], ["O", 0.21, 0.2194, 0.8594], ["O", 0.7392, 0.7339, 0.9295], ["O", 0.8735, 0.8837, 0.8956], ["O", 0.8747, 0.8231, 0.8228], ["O", 0.0974, 0.0004, 0.5825], ["O", 0.7569, 0.2936, 0.5371], ["O", 0.7316, 0.2583, 0.4405], ["Ba", 0.4363, 0.4892, 0.5795], ["Si", 0.0525, 0.7934, 0.7126], ["Ba", 0.7735, 0.0094, 0.7955], ["O", 0.5673, 0.1766, 0.5076], ["Ba", 0.1878, 0.503, 0.6948], ["Ba", 0.9549, 0.1465, 0.5412], ["Si", 0.7853, 0.255, 0.9539], ["O", 0.1451, 0.7404, 0.6831], ["O", 0.2689, 0.3508, 0.638], ["Ba", 0.9896, 0.8361, 0.4743], ["Si", 0.4607, 0.0087, 0.7613], ["O", 0.5673, 0.4146, 0.5165], ["O", 0.5072, 0.9999, 0.4457], ["Si", 0.9479, 0.807, 0.8611], ["Si", 0.7685, 0.2246, 0.8666], ["O", 0.3497, 0.9693, 0.7364], ["O", 0.0303, 0.063, 0.7749], ["O", 0.7389, 0.2343, 0.9117], ["O", 0.3732, 0.3563, 0.4793], ["Ba", 0.288, 0.5587, 0.7911], ["O", 0.0994, 0.4641, 0.7619], ["Ba", 0.6138, 0.9873, 0.907], ["O", 0.8639, 0.0736, 0.7226], ["O", 0.0746, 0.7523, 0.7546], ["Si", 0.2199, 0.337, 0.8841]]}, "definitions": "The barrier for holes is the channel's valence edge less the insulator's, and that for electrons is the insulator's conduction edge less the channel's. By our own rule, the glass's valence edge passes over one filled level for every 20 anions, which in oxides usually puts it 0.2 to 0.7 eV under the highest, and with nitrogen can put it further. Its conduction edge passes over up to as many empty levels that are spread over fewer than ten atoms.", "run_times": ["r²SCAN and HSE06 on the channel's crystal in our DFT code (8 atoms): 46 s on 16 vCPUs (Intel Xeon).", "melt, quench and vibrations of the glass with PET-MAD, 6 runs (101 atoms): 2,441 to 2,555 s each on 4 vCPUs (AMD EPYC).", "r²SCAN relaxation of the glass in our DFT code, 6 runs (101 atoms): 226 to 687 s each on 16 vCPUs (AMD EPYC, Intel Xeon).", "levels of the glass in our DFT code, once with HSE06 and twice with dielectric-dependent PBE0, 6 runs (101 atoms): 217 to 261 s each on 16 vCPUs (AMD EPYC).", "melt and quench of the insulator on the channel with PET-MAD, 10 runs (227 atoms): 557 to 1,457 s each on 16 vCPUs (AMD EPYC, Intel Xeon).", "r²SCAN relaxation of the stack in our DFT code, 10 runs (227 atoms): 306 to 691 s each on 16 vCPUs (Intel Xeon)."]}